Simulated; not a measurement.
{"formula": "CrNi5", "space_group": "P-62m", "property": "Bader charges", "method": {"name": "r²SCAN, with Bader's analysis of the density", "program": "our DFT code", "known_error": "In our tests on over 100 crystals, our DFT code's and VASP's mean charges of an element differed by 0.01 e in the median, and by about 0.3 e at most, in perchlorates, where our DFT code's match a calculation with all the electrons."}, "notes": ["Sites are numbered by element in the order of the structure's list, and are given only where an element's atoms differ by 0.05 e or more.", "A Bader charge is not an oxidation state: in a salt it's usually smaller, and in an alloy it also counts how the atoms share the space.", "Our own script averages the atoms' charges, and gives any maximum of the density on a bond between two like atoms of a non-metal or metalloid to those atoms.", "Electrons between the atoms, as in an electride, count as an atom's unless the density has a maximum there.", "The remaining notes are on the crystal's structure and ground state.", "r²SCAN puts the magnetic metals Cr, Fe and Co too low in energy beside many of their compounds, so one that has been made can seem unstable, most of all where that element is among its competing phases.", "r²SCAN can give a metal moments that are too large, or that the real one lacks, and can choose the wrong order."], "caution": "The crystal's structure or ground state is in some doubt; see the notes after the results.", "values": {"mean_charges_e": {"Cr": 0.83, "Ni": -0.17}, "charges_of_unlike_sites_e": {"Ni1": -0.25, "Ni2": -0.11}, "mean_basin_volumes_Å3": {"Cr": 9.8, "Ni": 11.1}}, "structure": {"cell": {"a": 4.306, "c": 4.073}, "sites": [["Cr", "1a", 0, 0, 0], ["Ni", "2c", "1/3", "2/3", 0], ["Ni", "3g", 0.3444, 0, 0.5]], "relaxed_in": "r²SCAN", "starting_structure": "a calculated one from the Alexandria database"}, "ground_state": {"method": "r²SCAN", "program": "our DFT code", "energy_above_hull_meV_per_atom": 63, "magnetic_order": "ferromagnetic"}, "notes_on_the_results": {"notes": ["The remaining notes are on the crystal's structure and ground state.", "Another structure of this formula, one from Alexandria in space group Cmmm, lies 34 meV per atom below the crystal."]}, "run_times": {"this_property": ["Our DFT code, r²SCAN single point with Bader charges (6 atoms, 12×12×12 k-mesh, spin-polarised): 1.9 min on 4 vCPUs (AMD EPYC)."]}}